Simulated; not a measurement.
{"material": "amorphous Y₀.₇B₀.₃O₁.₅ on 4H-SiC", "family": "amorphous insulators on GaN and silicon carbide", "design": {"channel": "4H-SiC", "host": "Y", "guest": "B", "share": 0.3, "nitrogen": 0}, "what": "one periodic stack of amorphous Y₀.₇B₀.₃O₁.₅ and 4H-SiC(0001), with two interfaces", "formula": "Y28B12C120H24O72Si120", "method": "Quenched from the melt with the learned potential PET-MAD, and partly relaxed in r²SCAN with the channel's inner planes held. The barriers use this stack's line-up, HSE06 edges for the channel, and dielectric-dependent PBE0 edges for the vibrating glass. The channel is two mirrored halves, whose backs are capped with hydrogen and face each other across a gap.", "check_against_measurements": {"summary": "Barriers for holes were compared with 18 photoemission values from three groups, mostly of simple oxides on GaN. A change of insulator within one group's values was 0.63 eV off, against 1.03 eV for predicting no change, but among the metal oxides alone it was hardly better than predicting no change. Barriers for electrons failed the same check (1.6 eV off, no better than no change), and oxynitrides, the interface's own dipole and the other properties are unchecked.", "properties": {"barrier for holes": {"bar": "missed, with an error in a change of 0.63 eV, where 0.5 was allowed and predicting no change gives 1.03", "least_change_taken_as_resolved": "0.65 eV"}}, "failed": {"barrier for electrons": "an error in a change of 1.63 eV, against a bar of 0.50 and 1.60 for predicting no change"}}, "known_limit": "Against 12 measured cases on GaN and SiC, ten of this method's conduction edges were within about 0.8 eV, as often high as low. MgO's was about 3 eV too low, and that of an oxide of Al and Ti 1.5 eV too high. So a change in the barrier for electrons between insulators was no better than predicting none.", "caveats": ["By our own rule, a cell is partly crystallised if its cations' strongest Bragg peak is over half a perfect crystal's. Glassy ones have 0.15 to 0.4 of it, and some lie between.", "The hybrid's gaps of these glasses can miss those of real films by about 2 eV either way. Silica's is 9.9 eV against a measured 8.9 (Afanas'ev and Stesmans, 2000), and MgO's barriers on GaN are 2.3 eV for holes and 0.1 for electrons, against a measured 1.2 and 2.8 (Supardan and colleagues, 2019)."], "quench_ps": 13.8, "partly_crystallised": false, "strongest_bragg_peak_of_the_cations": 0.178, "barriers_ev": {"electrons": 0.5, "holes": 2.853}, "r2scan_gap_at_one_k_point_ev": 2.618, "largest_force_left_ev_angstrom": 0.151, "structure_from_learned_potential": {"lattice_angstrom": [[9.228, 5.328, 0.0], [-9.228, 5.328, 0.0], [0.0, 0.0, 45.642]], "sites_fractional": [["Si", 0.0083, 0.5042, 0.5996], ["Si", 0.1678, 0.8379, 0.6019], ["Si", 0.0035, 0.0079, 0.6012], ["Si", 0.1717, 0.341, 0.598], ["Si", 0.3356, 0.6702, 0.5986], ["Si", 0.3382, 0.1709, 0.5994], ["Si", 0.5011, 0.4985, 0.5993], ["Si", 0.6704, 0.8393, 0.6033], ["Si", 0.4977, 0.0022, 0.6009], ["Si", 0.6646, 0.3343, 0.6001], ["Si", 0.8364, 0.6672, 0.6032], ["Si", 0.8341, 0.1686, 0.6002], ["C", 0.1693, 0.6721, 0.5859], ["C", 0.3327, 0.0024, 0.5866], ["C", 0.171, 0.1723, 0.5869], ["C", 0.3385, 0.5046, 0.5852], ["C", 0.5033, 0.8369, 0.5876], ["C", 0.5023, 0.3353, 0.5848], ["C", 0.6692, 0.6692, 0.5888], ["C", 0.8345, 0.0025, 0.5868], ["C", 0.6668, 0.1688, 0.5869], ["C", 0.8368, 0.5011, 0.5885], ["C", 0.9997, 0.8362, 0.588], ["C", 0.0016, 0.3352, 0.5859], ["Si", 0.1669, 0.668, 0.545], ["Si", 0.3329, 0.0001, 0.5454], ["Si", 0.1672, 0.1673, 0.5452], ["Si", 0.3346, 0.5008, 0.5445], ["Si", 0.501, 0.8341, 0.5457], ["Si", 0.5003, 0.3334, 0.5444], ["Si", 0.6676, 0.6678, 0.5463], ["Si", 0.8331, 0.9998, 0.5457], ["Si", 0.6664, 0.1669, 0.5455], ["Si", 0.834, 0.5004, 0.5459], ["Si", 0.9994, 0.8335, 0.5462], ["Si", 0.9998, 0.3334, 0.5448], ["C", 0.1667, 0.5, 0.5316], ["C", 0.3333, 0.8333, 0.5316], ["C", 0.1667, 1.0, 0.5316], ["C", 0.3333, 0.3333, 0.5316], ["C", 0.5, 0.6667, 0.5316], ["C", 0.5, 0.1667, 0.5316], ["C", 0.6667, 0.5, 0.5316], ["C", 0.8333, 0.8333, 0.5316], ["C", 0.6667, 1.0, 0.5316], ["C", 0.8333, 0.3333, 0.5316], ["C", 0.0, 0.6667, 0.5316], ["C", 0.0, 0.1667, 0.5316], ["Si", 0.1667, 0.5, 0.4901], ["Si", 0.3333, 0.8333, 0.4901], ["Si", 0.1667, 1.0, 0.4901], ["Si", 0.3333, 0.3333, 0.4901], ["Si", 0.5, 0.6667, 0.4901], ["Si", 0.5, 0.1667, 0.4901], ["Si", 0.6667, 0.5, 0.4901], ["Si", 0.8333, 0.8333, 0.4901], ["Si", 0.6667, 1.0, 0.4901], ["Si", 0.8333, 0.3333, 0.4901], ["Si", 0.0, 0.6667, 0.4901], ["Si", 0.0, 0.1667, 0.4901], ["C", 0.1667, 0.6667, 0.4763], ["C", 0.3333, 0.0, 0.4763], ["C", 0.1667, 0.1667, 0.4763], ["C", 0.3333, 0.5, 0.4763], ["C", 0.5, 0.8333, 0.4763], ["C", 0.5, 0.3333, 0.4763], ["C", 0.6667, 0.6667, 0.4763], ["C", 0.8333, 0.0, 0.4763], ["C", 0.6667, 0.1667, 0.4763], ["C", 0.8333, 0.5, 0.4763], ["C", 0.0, 0.8333, 0.4763], ["C", 0.0, 0.3333, 0.4763], ["Si", 0.1667, 0.6667, 0.4349], ["Si", 0.3333, 0.0, 0.4349], ["Si", 0.1667, 0.1667, 0.4349], ["Si", 0.3333, 0.5, 0.4349], ["Si", 0.5, 0.8333, 0.4349], ["Si", 0.5, 0.3333, 0.4349], ["Si", 0.6667, 0.6667, 0.4349], ["Si", 0.8333, 0.0, 0.4349], ["Si", 0.6667, 0.1667, 0.4349], ["Si", 0.8333, 0.5, 0.4349], ["Si", 0.0, 0.8333, 0.4349], ["Si", 0.0, 0.3333, 0.4349], ["C", 1.0, 0.5, 0.4213], ["C", 0.1667, 0.8333, 0.4213], ["C", 0.0, 0.0, 0.4213], ["C", 0.1667, 0.3333, 0.4213], ["C", 0.3333, 0.6667, 0.4213], ["C", 0.3333, 0.1667, 0.4213], ["C", 0.5, 0.5, 0.4213], ["C", 0.6667, 0.8333, 0.4213], ["C", 0.5, 1.0, 0.4213], ["C", 0.6667, 0.3333, 0.4213], ["C", 0.8333, 0.6667, 0.4213], ["C", 0.8333, 0.1667, 0.4213], ["Si", 1.0, 0.5, 0.3798], ["Si", 0.1667, 0.8333, 0.3798], ["Si", 0.0, 0.0, 0.3798], ["Si", 0.1667, 0.3333, 0.3798], ["Si", 0.3333, 0.6667, 0.3798], ["Si", 0.3333, 0.1667, 0.3798], ["Si", 0.5, 0.5, 0.3798], ["Si", 0.6667, 0.8333, 0.3798], ["Si", 0.5, 1.0, 0.3798], ["Si", 0.6667, 0.3333, 0.3798], ["Si", 0.8333, 0.6667, 0.3798], ["Si", 0.8333, 0.1667, 0.3798], ["C", 0.1667, 0.6667, 0.3659], ["C", 0.3333, 0.0, 0.3659], ["C", 0.1667, 0.1667, 0.3659], ["C", 0.3333, 0.5, 0.3659], ["C", 0.5, 0.8333, 0.3659], ["C", 0.5, 0.3333, 0.3659], ["C", 0.6667, 0.6667, 0.3659], ["C", 0.8333, 0.0, 0.3659], ["C", 0.6667, 0.1667, 0.3659], ["C", 0.8333, 0.5, 0.3659], ["C", 0.0, 0.8333, 0.3659], ["C", 0.0, 0.3333, 0.3659], ["H", 0.1667, 0.6667, 0.3425], ["H", 0.3333, 0.0, 0.3425], ["H", 0.1667, 0.1667, 0.3425], ["H", 0.3333, 0.5, 0.3425], ["H", 0.5, 0.8333, 0.3425], ["H", 0.5, 0.3333, 0.3425], ["H", 0.6667, 0.6667, 0.3425], ["H", 0.8333, 0.0, 0.3425], ["H", 0.6667, 0.1667, 0.3425], ["H", 0.8333, 0.5, 0.3425], ["H", 0.0, 0.8333, 0.3425], ["H", 0.0, 0.3333, 0.3425], ["Si", 0.9973, 0.5027, 0.9997], ["Si", 0.1695, 0.8348, 0.9995], ["Si", 0.0012, 0.0054, 0.9985], ["Si", 0.1646, 0.3336, 0.0003], ["Si", 0.3261, 0.6636, 0.0008], ["Si", 0.3346, 0.1672, 0.9985], ["Si", 0.498, 0.501, 0.999], ["Si", 0.6713, 0.8361, 0.9995], ["Si", 0.4971, 0.9925, 0.9987], ["Si", 0.6666, 0.3397, 0.0006], ["Si", 0.8362, 0.6705, 0.9998], ["Si", 0.8291, 0.1693, 0.9996], ["C", 0.1639, 0.6673, 0.0145], ["C", 0.3354, 0.0013, 0.013], ["C", 0.1678, 0.1679, 0.0131], ["C", 0.3321, 0.4996, 0.0137], ["C", 0.4994, 0.8298, 0.0133], ["C", 0.4982, 0.3355, 0.0134], ["C", 0.6668, 0.6667, 0.0129], ["C", 0.8347, 0.0039, 0.0133], ["C", 0.6616, 0.1668, 0.0129], ["C", 0.833, 0.5035, 0.0141], ["C", 0.0015, 0.8377, 0.0129], ["C", 0.998, 0.3346, 0.0134], ["Si", 0.166, 0.6668, 0.0553], ["Si", 0.334, 0.0005, 0.0546], ["Si", 0.1668, 0.1665, 0.0547], ["Si", 0.3333, 0.4998, 0.0551], ["Si", 0.4999, 0.8329, 0.0549], ["Si", 0.4994, 0.3337, 0.0549], ["Si", 0.6665, 0.6664, 0.0548], ["Si", 0.8339, 0.0008, 0.0548], ["Si", 0.6653, 0.1664, 0.0547], ["Si", 0.8335, 0.5008, 0.0553], ["Si", 0.0003, 0.8343, 0.0547], ["Si", 0.9996, 0.3335, 0.0549], ["C", 0.1667, 0.5, 0.0688], ["C", 0.3333, 0.8333, 0.0688], ["C", 0.1667, 1.0, 0.0688], ["C", 0.3333, 0.3333, 0.0688], ["C", 0.5, 0.6667, 0.0688], ["C", 0.5, 0.1667, 0.0688], ["C", 0.6667, 0.5, 0.0688], ["C", 0.8333, 0.8333, 0.0688], ["C", 0.6667, 1.0, 0.0688], ["C", 0.8333, 0.3333, 0.0688], ["C", 0.0, 0.6667, 0.0688], ["C", 0.0, 0.1667, 0.0688], ["Si", 0.1667, 0.5, 0.1103], ["Si", 0.3333, 0.8333, 0.1103], ["Si", 0.1667, 1.0, 0.1103], ["Si", 0.3333, 0.3333, 0.1103], ["Si", 0.5, 0.6667, 0.1103], ["Si", 0.5, 0.1667, 0.1103], ["Si", 0.6667, 0.5, 0.1103], ["Si", 0.8333, 0.8333, 0.1103], ["Si", 0.6667, 1.0, 0.1103], ["Si", 0.8333, 0.3333, 0.1103], ["Si", 0.0, 0.6667, 0.1103], ["Si", 0.0, 0.1667, 0.1103], ["C", 0.1667, 0.6667, 0.1241], ["C", 0.3333, 0.0, 0.1241], ["C", 0.1667, 0.1667, 0.1241], ["C", 0.3333, 0.5, 0.1241], ["C", 0.5, 0.8333, 0.1241], ["C", 0.5, 0.3333, 0.1241], ["C", 0.6667, 0.6667, 0.1241], ["C", 0.8333, 0.0, 0.1241], ["C", 0.6667, 0.1667, 0.1241], ["C", 0.8333, 0.5, 0.1241], ["C", 0.0, 0.8333, 0.1241], ["C", 0.0, 0.3333, 0.1241], ["Si", 0.1667, 0.6667, 0.1655], ["Si", 0.3333, 0.0, 0.1655], ["Si", 0.1667, 0.1667, 0.1655], ["Si", 0.3333, 0.5, 0.1655], ["Si", 0.5, 0.8333, 0.1655], ["Si", 0.5, 0.3333, 0.1655], ["Si", 0.6667, 0.6667, 0.1655], ["Si", 0.8333, 0.0, 0.1655], ["Si", 0.6667, 0.1667, 0.1655], ["Si", 0.8333, 0.5, 0.1655], ["Si", 0.0, 0.8333, 0.1655], ["Si", 0.0, 0.3333, 0.1655], ["C", 1.0, 0.5, 0.1792], ["C", 0.1667, 0.8333, 0.1792], ["C", 0.0, 0.0, 0.1792], ["C", 0.1667, 0.3333, 0.1792], ["C", 0.3333, 0.6667, 0.1792], ["C", 0.3333, 0.1667, 0.1792], ["C", 0.5, 0.5, 0.1792], ["C", 0.6667, 0.8333, 0.1792], ["C", 0.5, 1.0, 0.1792], ["C", 0.6667, 0.3333, 0.1792], ["C", 0.8333, 0.6667, 0.1792], ["C", 0.8333, 0.1667, 0.1792], ["Si", 1.0, 0.5, 0.2207], ["Si", 0.1667, 0.8333, 0.2207], ["Si", 0.0, 0.0, 0.2207], ["Si", 0.1667, 0.3333, 0.2207], ["Si", 0.3333, 0.6667, 0.2207], ["Si", 0.3333, 0.1667, 0.2207], ["Si", 0.5, 0.5, 0.2207], ["Si", 0.6667, 0.8333, 0.2207], ["Si", 0.5, 1.0, 0.2207], ["Si", 0.6667, 0.3333, 0.2207], ["Si", 0.8333, 0.6667, 0.2207], ["Si", 0.8333, 0.1667, 0.2207], ["C", 0.1667, 0.6667, 0.2345], ["C", 0.3333, 0.0, 0.2345], ["C", 0.1667, 0.1667, 0.2345], ["C", 0.3333, 0.5, 0.2345], ["C", 0.5, 0.8333, 0.2345], ["C", 0.5, 0.3333, 0.2345], ["C", 0.6667, 0.6667, 0.2345], ["C", 0.8333, 0.0, 0.2345], ["C", 0.6667, 0.1667, 0.2345], ["C", 0.8333, 0.5, 0.2345], ["C", 0.0, 0.8333, 0.2345], ["C", 0.0, 0.3333, 0.2345], ["H", 0.1667, 0.6667, 0.2579], ["H", 0.3333, 0.0, 0.2579], ["H", 0.1667, 0.1667, 0.2579], ["H", 0.3333, 0.5, 0.2579], ["H", 0.5, 0.8333, 0.2579], ["H", 0.5, 0.3333, 0.2579], ["H", 0.6667, 0.6667, 0.2579], ["H", 0.8333, 0.0, 0.2579], ["H", 0.6667, 0.1667, 0.2579], ["H", 0.8333, 0.5, 0.2579], ["H", 0.0, 0.8333, 0.2579], ["H", 0.0, 0.3333, 0.2579], ["O", 0.3146, 0.6437, 0.6344], ["Y", 0.4412, 0.5825, 0.8687], ["O", 0.8342, 0.1732, 0.6358], ["Y", 0.1272, 0.7027, 0.6756], ["O", 0.8611, 0.1142, 0.7389], ["Y", 0.2859, 0.0808, 0.685], ["O", 0.3486, 0.5431, 0.914], ["O", 0.4957, 0.5527, 0.72], ["O", 0.4983, 0.9724, 0.9625], ["O", 0.2188, 0.1745, 0.8164], ["O", 0.7062, 0.1849, 0.771], ["O", 0.6935, 0.385, 0.7287], ["Y", 0.8756, 0.3541, 0.7348], ["O", 0.2889, 0.1207, 0.7361], ["O", 0.3646, 0.1946, 0.6355], ["O", 0.8184, 0.5034, 0.8997], ["Y", 0.4853, 0.9816, 0.8312], ["Y", 0.741, 0.4526, 0.6844], ["O", 0.0837, 0.257, 0.9077], ["O", 0.297, 0.5931, 0.7531], ["O", 0.1754, 0.8372, 0.9642], ["Y", 0.3751, 0.4616, 0.6796], ["O", 0.0604, 0.8829, 0.6931], ["O", 0.9094, 0.05, 0.6927], ["O", 0.098, 0.3861, 0.7294], ["Y", 0.0226, 0.8427, 0.937], ["O", 0.7626, 0.1903, 0.9068], ["O", 0.0368, 0.5054, 0.891], ["B", 0.5247, 0.3057, 0.8807], ["O", 0.6395, 0.6702, 0.9019], ["O", 0.9248, 0.5118, 0.8355], ["O", 0.1856, 0.5095, 0.6752], ["O", 0.6342, 0.3361, 0.6361], ["Y", 0.185, 0.9907, 0.7893], ["Y", 0.2783, 0.7495, 0.7795], ["B", 0.8119, 0.0356, 0.7136], ["O", 0.3409, 0.1757, 0.9626], ["O", 0.4951, 0.5007, 0.9621], ["O", 0.8382, 0.6596, 0.6393], ["Y", 0.6804, 0.5252, 0.9329], ["O", 0.051, 0.7302, 0.8965], ["B", 0.2026, 0.4493, 0.7499], ["Y", 0.4753, 0.5514, 0.774], ["O", 0.6827, 0.8402, 0.9638], ["O", 0.9892, 0.2566, 0.8582], ["O", 0.0451, 0.5102, 0.6357], ["O", 0.4894, 0.4622, 0.6353], ["Y", 0.1636, 0.6932, 0.855], ["O", 0.5097, 0.2954, 0.9111], ["Y", 0.3138, 0.3194, 0.9333], ["Y", 0.166, 0.3404, 0.8195], ["Y", 0.8682, 0.8505, 0.6649], ["O", 0.5025, 0.0906, 0.7036], ["O", 0.8131, 0.1706, 0.964], ["Y", 0.8151, 0.3134, 0.8682], ["O", 0.441, 0.9333, 0.7452], ["O", 0.2238, 0.3567, 0.7685], ["O", 0.0068, 0.9683, 0.7604], ["B", 0.4181, 0.9547, 0.7164], ["O", 0.1067, 0.7758, 0.7653], ["O", 0.2419, 0.8582, 0.822], ["O", 0.1799, 0.3765, 0.6338], ["O", 0.6703, 0.3573, 0.9646], ["B", 0.988, 0.4824, 0.8135], ["O", 0.5447, 0.209, 0.8635], ["O", 0.3098, 0.8572, 0.6994], ["O", 0.2037, 0.245, 0.6895], ["O", 0.5093, 0.8494, 0.7973], ["O", 0.0123, 0.0289, 0.6365], ["Y", 0.1327, 0.4861, 0.9349], ["O", 0.7413, 0.6821, 0.7026], ["B", 0.4954, 0.3273, 0.6458], ["O", 0.4933, 0.3329, 0.6768], ["O", 0.4935, 0.005, 0.636], ["B", 0.9646, 0.5821, 0.8973], ["B", 0.7323, 0.8182, 0.9027], ["O", 0.4309, 0.1072, 0.7979], ["Y", 0.5118, 0.213, 0.7524], ["O", 0.9933, 0.5055, 0.9644], ["B", 0.0991, 0.2933, 0.8782], ["Y", 0.1073, 0.1654, 0.7353], ["Y", 0.9544, 0.7725, 0.7346], ["B", 0.6366, 0.6603, 0.7232], ["O", 0.7261, 0.185, 0.8237], ["O", 0.3881, 0.7628, 0.8604], ["O", 0.2358, 0.371, 0.8666], ["Y", 0.6091, 0.171, 0.9383], ["O", 0.6679, 0.9024, 0.9039], ["O", 0.1658, 0.3362, 0.964], ["O", 0.8222, 0.2762, 0.689], ["O", 0.6677, 0.9433, 0.7093], ["O", 0.6749, 0.7386, 0.7495], ["Y", 0.646, 0.9453, 0.7596], ["B", 0.7736, 0.2426, 0.7971], ["Y", 0.4957, 0.7543, 0.9372], ["O", 0.9544, 0.5807, 0.7071], ["O", 0.5362, 0.3951, 0.7801], ["Y", 0.4546, 0.3014, 0.8224], ["O", 0.5198, 0.4155, 0.8667], ["O", 0.8783, 0.8832, 0.9066], ["Y", 0.6483, 0.057, 0.6684], ["O", 0.1691, 0.8406, 0.6371], ["O", 0.9124, 0.371, 0.7926], ["O", 0.1375, 0.5508, 0.8116], ["O", 0.3085, 0.6526, 0.965], ["B", 0.1863, 0.5172, 0.6443], ["O", 0.0026, 0.0122, 0.9621], ["Y", 0.0112, 0.2622, 0.6695], ["O", 0.6813, 0.8525, 0.6391], ["O", 0.4033, 0.499, 0.8198], ["O", 0.8427, 0.6764, 0.9631], ["Y", 0.8699, 0.076, 0.9284]]}, "structure_after_r2scan": {"lattice_angstrom": [[9.228, 5.328, 0.0], [-9.228, 5.328, 0.0], [0.0, 0.0, 45.642]], "sites_fractional": [["Si", 0.0058, 0.5007, 0.5996], ["Si", 0.168, 0.8377, 0.6023], ["Si", 0.0006, 0.0029, 0.6017], ["Si", 0.1693, 0.337, 0.5981], ["Si", 0.333, 0.6663, 0.5994], ["Si", 0.3366, 0.1682, 0.5987], ["Si", 0.4995, 0.4954, 0.5998], ["Si", 0.6681, 0.8362, 0.603], ["Si", 0.4965, 0.0001, 0.601], ["Si", 0.6637, 0.332, 0.6], ["Si", 0.837, 0.6647, 0.603], ["Si", 0.8323, 0.1655, 0.6002], ["C", 0.168, 0.6702, 0.5866], ["C", 0.3322, 0.0003, 0.5864], ["C", 0.1683, 0.1685, 0.5872], ["C", 0.337, 0.5017, 0.5857], ["C", 0.5007, 0.8336, 0.588], ["C", 0.5014, 0.3336, 0.5849], ["C", 0.6682, 0.6666, 0.5893], ["C", 0.8331, 0.9997, 0.587], ["C", 0.6657, 0.1666, 0.5871], ["C", 0.8354, 0.4984, 0.5883], ["C", 0.9997, 0.834, 0.588], ["C", 1.0, 0.3325, 0.586], ["Si", 0.1668, 0.6679, 0.5453], ["Si", 0.3328, 0.9996, 0.5453], ["Si", 0.1665, 0.1665, 0.5453], ["Si", 0.3345, 0.5005, 0.5447], ["Si", 0.5004, 0.8334, 0.5459], ["Si", 0.5003, 0.3332, 0.5444], ["Si", 0.6673, 0.6672, 0.5463], ["Si", 0.8329, 0.9993, 0.5457], ["Si", 0.6662, 0.1665, 0.5455], ["Si", 0.8338, 0.4998, 0.5458], ["Si", 0.9996, 0.8333, 0.5462], ["Si", 0.9995, 0.3328, 0.5449], ["C", 0.1667, 0.5, 0.5316], ["C", 0.3333, 0.8333, 0.5316], ["C", 0.1667, 1.0, 0.5316], ["C", 0.3333, 0.3333, 0.5316], ["C", 0.5, 0.6667, 0.5316], ["C", 0.5, 0.1667, 0.5316], ["C", 0.6667, 0.5, 0.5316], ["C", 0.8333, 0.8333, 0.5316], ["C", 0.6667, 1.0, 0.5316], ["C", 0.8333, 0.3333, 0.5316], ["C", 0.0, 0.6667, 0.5316], ["C", 0.0, 0.1667, 0.5316], ["Si", 0.1667, 0.5, 0.4901], ["Si", 0.3333, 0.8333, 0.4901], ["Si", 0.1667, 1.0, 0.4901], ["Si", 0.3333, 0.3333, 0.4901], ["Si", 0.5, 0.6667, 0.4901], ["Si", 0.5, 0.1667, 0.4901], ["Si", 0.6667, 0.5, 0.4901], ["Si", 0.8333, 0.8333, 0.4901], ["Si", 0.6667, 1.0, 0.4901], ["Si", 0.8333, 0.3333, 0.4901], ["Si", 0.0, 0.6667, 0.4901], ["Si", 0.0, 0.1667, 0.4901], ["C", 0.1667, 0.6667, 0.4763], ["C", 0.3333, 0.0, 0.4763], ["C", 0.1667, 0.1667, 0.4763], ["C", 0.3333, 0.5, 0.4763], ["C", 0.5, 0.8333, 0.4763], ["C", 0.5, 0.3333, 0.4763], ["C", 0.6667, 0.6667, 0.4763], ["C", 0.8333, 0.0, 0.4763], ["C", 0.6667, 0.1667, 0.4763], ["C", 0.8333, 0.5, 0.4763], ["C", 0.0, 0.8333, 0.4763], ["C", 0.0, 0.3333, 0.4763], ["Si", 0.1667, 0.6667, 0.4349], ["Si", 0.3333, 0.0, 0.4349], ["Si", 0.1667, 0.1667, 0.4349], ["Si", 0.3333, 0.5, 0.4349], ["Si", 0.5, 0.8333, 0.4349], ["Si", 0.5, 0.3333, 0.4349], ["Si", 0.6667, 0.6667, 0.4349], ["Si", 0.8333, 0.0, 0.4349], ["Si", 0.6667, 0.1667, 0.4349], ["Si", 0.8333, 0.5, 0.4349], ["Si", 0.0, 0.8333, 0.4349], ["Si", 0.0, 0.3333, 0.4349], ["C", 1.0, 0.5, 0.4213], ["C", 0.1667, 0.8333, 0.4213], ["C", 0.0, 0.0, 0.4213], ["C", 0.1667, 0.3333, 0.4213], ["C", 0.3333, 0.6667, 0.4213], ["C", 0.3333, 0.1667, 0.4213], ["C", 0.5, 0.5, 0.4213], ["C", 0.6667, 0.8333, 0.4213], ["C", 0.5, 1.0, 0.4213], ["C", 0.6667, 0.3333, 0.4213], ["C", 0.8333, 0.6667, 0.4213], ["C", 0.8333, 0.1667, 0.4213], ["Si", 1.0, 0.5, 0.3798], ["Si", 0.1667, 0.8333, 0.3798], ["Si", 0.0, 0.0, 0.3798], ["Si", 0.1667, 0.3333, 0.3798], ["Si", 0.3333, 0.6667, 0.3798], ["Si", 0.3333, 0.1667, 0.3798], ["Si", 0.5, 0.5, 0.3798], ["Si", 0.6667, 0.8333, 0.3798], ["Si", 0.5, 1.0, 0.3798], ["Si", 0.6667, 0.3333, 0.3798], ["Si", 0.8333, 0.6667, 0.3798], ["Si", 0.8333, 0.1667, 0.3798], ["C", 0.1667, 0.6667, 0.3659], ["C", 0.3333, 0.0, 0.3659], ["C", 0.1667, 0.1667, 0.3659], ["C", 0.3333, 0.5, 0.3659], ["C", 0.5, 0.8333, 0.3659], ["C", 0.5, 0.3333, 0.3659], ["C", 0.6667, 0.6667, 0.3659], ["C", 0.8333, 0.0, 0.3659], ["C", 0.6667, 0.1667, 0.3659], ["C", 0.8333, 0.5, 0.3659], ["C", 0.0, 0.8333, 0.3659], ["C", 0.0, 0.3333, 0.3659], ["H", 0.1667, 0.6667, 0.3425], ["H", 0.3333, 0.0, 0.3425], ["H", 0.1667, 0.1667, 0.3425], ["H", 0.3333, 0.5, 0.3425], ["H", 0.5, 0.8333, 0.3425], ["H", 0.5, 0.3333, 0.3425], ["H", 0.6667, 0.6667, 0.3425], ["H", 0.8333, 0.0, 0.3425], ["H", 0.6667, 0.1667, 0.3425], ["H", 0.8333, 0.5, 0.3425], ["H", 0.0, 0.8333, 0.3425], ["H", 0.0, 0.3333, 0.3425], ["Si", 0.9971, 0.5007, 1.0], ["Si", 0.1694, 0.8333, 1.0], ["Si", 0.0012, 0.0016, 0.9984], ["Si", 0.1646, 0.3307, 0.0004], ["Si", 0.3255, 0.6618, 0.0006], ["Si", 0.3335, 0.1651, 0.9992], ["Si", 0.4982, 0.4997, 0.9992], ["Si", 0.6715, 0.8354, 0.9996], ["Si", 0.4955, 0.9903, 0.9993], ["Si", 0.6664, 0.337, 0.0014], ["Si", 0.8354, 0.6676, 0.0001], ["Si", 0.8309, 0.1674, 0.9996], ["C", 0.1639, 0.6656, 0.0145], ["C", 0.3347, 0.9997, 0.0135], ["C", 0.1665, 0.1653, 0.0132], ["C", 0.3318, 0.4979, 0.0135], ["C", 0.499, 0.8276, 0.0133], ["C", 0.4982, 0.3341, 0.0136], ["C", 0.6669, 0.6659, 0.0129], ["C", 0.8353, 0.0023, 0.0132], ["C", 0.6627, 0.1649, 0.0129], ["C", 0.833, 0.5015, 0.0144], ["C", 0.0008, 0.8349, 0.013], ["C", 0.9986, 0.3331, 0.0133], ["Si", 0.166, 0.6664, 0.0553], ["Si", 0.3338, 0.0001, 0.0548], ["Si", 0.1663, 0.1659, 0.0548], ["Si", 0.3333, 0.4995, 0.055], ["Si", 0.4997, 0.8321, 0.0549], ["Si", 0.4992, 0.3335, 0.055], ["Si", 0.6664, 0.6662, 0.0548], ["Si", 0.8341, 0.0006, 0.0548], ["Si", 0.6655, 0.166, 0.0548], ["Si", 0.8336, 0.5006, 0.0554], ["Si", 0.0001, 0.8338, 0.0547], ["Si", 0.9997, 0.3331, 0.0549], ["C", 0.1667, 0.5, 0.0688], ["C", 0.3333, 0.8333, 0.0688], ["C", 0.1667, 1.0, 0.0688], ["C", 0.3333, 0.3333, 0.0688], ["C", 0.5, 0.6667, 0.0688], ["C", 0.5, 0.1667, 0.0688], ["C", 0.6667, 0.5, 0.0688], ["C", 0.8333, 0.8333, 0.0688], ["C", 0.6667, 1.0, 0.0688], ["C", 0.8333, 0.3333, 0.0688], ["C", 0.0, 0.6667, 0.0688], ["C", 0.0, 0.1667, 0.0688], ["Si", 0.1667, 0.5, 0.1103], ["Si", 0.3333, 0.8333, 0.1103], ["Si", 0.1667, 1.0, 0.1103], ["Si", 0.3333, 0.3333, 0.1103], ["Si", 0.5, 0.6667, 0.1103], ["Si", 0.5, 0.1667, 0.1103], ["Si", 0.6667, 0.5, 0.1103], ["Si", 0.8333, 0.8333, 0.1103], ["Si", 0.6667, 1.0, 0.1103], ["Si", 0.8333, 0.3333, 0.1103], ["Si", 0.0, 0.6667, 0.1103], ["Si", 0.0, 0.1667, 0.1103], ["C", 0.1667, 0.6667, 0.1241], ["C", 0.3333, 0.0, 0.1241], ["C", 0.1667, 0.1667, 0.1241], ["C", 0.3333, 0.5, 0.1241], ["C", 0.5, 0.8333, 0.1241], ["C", 0.5, 0.3333, 0.1241], ["C", 0.6667, 0.6667, 0.1241], ["C", 0.8333, 0.0, 0.1241], ["C", 0.6667, 0.1667, 0.1241], ["C", 0.8333, 0.5, 0.1241], ["C", 0.0, 0.8333, 0.1241], ["C", 0.0, 0.3333, 0.1241], ["Si", 0.1667, 0.6667, 0.1655], ["Si", 0.3333, 0.0, 0.1655], ["Si", 0.1667, 0.1667, 0.1655], ["Si", 0.3333, 0.5, 0.1655], ["Si", 0.5, 0.8333, 0.1655], ["Si", 0.5, 0.3333, 0.1655], ["Si", 0.6667, 0.6667, 0.1655], ["Si", 0.8333, 0.0, 0.1655], ["Si", 0.6667, 0.1667, 0.1655], ["Si", 0.8333, 0.5, 0.1655], ["Si", 0.0, 0.8333, 0.1655], ["Si", 0.0, 0.3333, 0.1655], ["C", 1.0, 0.5, 0.1792], ["C", 0.1667, 0.8333, 0.1792], ["C", 0.0, 0.0, 0.1792], ["C", 0.1667, 0.3333, 0.1792], ["C", 0.3333, 0.6667, 0.1792], ["C", 0.3333, 0.1667, 0.1792], ["C", 0.5, 0.5, 0.1792], ["C", 0.6667, 0.8333, 0.1792], ["C", 0.5, 1.0, 0.1792], ["C", 0.6667, 0.3333, 0.1792], ["C", 0.8333, 0.6667, 0.1792], ["C", 0.8333, 0.1667, 0.1792], ["Si", 1.0, 0.5, 0.2207], ["Si", 0.1667, 0.8333, 0.2207], ["Si", 0.0, 0.0, 0.2207], ["Si", 0.1667, 0.3333, 0.2207], ["Si", 0.3333, 0.6667, 0.2207], ["Si", 0.3333, 0.1667, 0.2207], ["Si", 0.5, 0.5, 0.2207], ["Si", 0.6667, 0.8333, 0.2207], ["Si", 0.5, 1.0, 0.2207], ["Si", 0.6667, 0.3333, 0.2207], ["Si", 0.8333, 0.6667, 0.2207], ["Si", 0.8333, 0.1667, 0.2207], ["C", 0.1667, 0.6667, 0.2345], ["C", 0.3333, 0.0, 0.2345], ["C", 0.1667, 0.1667, 0.2345], ["C", 0.3333, 0.5, 0.2345], ["C", 0.5, 0.8333, 0.2345], ["C", 0.5, 0.3333, 0.2345], ["C", 0.6667, 0.6667, 0.2345], ["C", 0.8333, 0.0, 0.2345], ["C", 0.6667, 0.1667, 0.2345], ["C", 0.8333, 0.5, 0.2345], ["C", 0.0, 0.8333, 0.2345], ["C", 0.0, 0.3333, 0.2345], ["H", 0.1667, 0.6667, 0.2579], ["H", 0.3333, 0.0, 0.2579], ["H", 0.1667, 0.1667, 0.2579], ["H", 0.3333, 0.5, 0.2579], ["H", 0.5, 0.8333, 0.2579], ["H", 0.5, 0.3333, 0.2579], ["H", 0.6667, 0.6667, 0.2579], ["H", 0.8333, 0.0, 0.2579], ["H", 0.6667, 0.1667, 0.2579], ["H", 0.8333, 0.5, 0.2579], ["H", 0.0, 0.8333, 0.2579], ["H", 0.0, 0.3333, 0.2579], ["O", 0.309, 0.6362, 0.6353], ["Y", 0.4279, 0.5541, 0.8683], ["O", 0.8301, 0.1662, 0.636], ["Y", 0.1017, 0.6816, 0.6733], ["O", 0.8371, 0.069, 0.7409], ["Y", 0.2778, 0.0547, 0.68], ["O", 0.3416, 0.5223, 0.9139], ["O", 0.4805, 0.521, 0.7205], ["O", 0.495, 0.9695, 0.9635], ["O", 0.1896, 0.1305, 0.822], ["O", 0.6721, 0.1335, 0.7718], ["O", 0.6756, 0.3447, 0.7309], ["Y", 0.8511, 0.3054, 0.7366], ["O", 0.2842, 0.1, 0.729], ["O", 0.3626, 0.1896, 0.6348], ["O", 0.7962, 0.4737, 0.8981], ["Y", 0.4554, 0.9273, 0.8308], ["Y", 0.7255, 0.4161, 0.6866], ["O", 0.0833, 0.2438, 0.9054], ["O", 0.2734, 0.5465, 0.754], ["O", 0.1754, 0.8343, 0.9647], ["Y", 0.362, 0.4384, 0.679], ["O", 0.0428, 0.8639, 0.6938], ["O", 0.8987, 0.0339, 0.6934], ["O", 0.0754, 0.3414, 0.7292], ["Y", 0.023, 0.8287, 0.9368], ["O", 0.7498, 0.1567, 0.9067], ["O", 0.0059, 0.4601, 0.8928], ["B", 0.4922, 0.2691, 0.8836], ["O", 0.6336, 0.6418, 0.8996], ["O", 0.9058, 0.4676, 0.8352], ["O", 0.1762, 0.4956, 0.6759], ["O", 0.6334, 0.3328, 0.6362], ["Y", 0.1423, 0.9341, 0.7968], ["Y", 0.2511, 0.7078, 0.7781], ["B", 0.7954, 0.0019, 0.7143], ["O", 0.3369, 0.1716, 0.9635], ["O", 0.4972, 0.5033, 0.9618], ["O", 0.8452, 0.6579, 0.6391], ["Y", 0.6796, 0.5105, 0.9339], ["O", 0.0399, 0.6916, 0.8984], ["B", 0.1799, 0.4029, 0.7499], ["Y", 0.4541, 0.5049, 0.7738], ["O", 0.685, 0.8411, 0.9637], ["O", 0.9643, 0.2145, 0.8576], ["O", 0.0394, 0.5027, 0.6359], ["O", 0.4873, 0.4564, 0.636], ["Y", 0.149, 0.6244, 0.8557], ["O", 0.508, 0.2747, 0.9136], ["Y", 0.3081, 0.3049, 0.9328], ["Y", 0.1423, 0.301, 0.8187], ["Y", 0.8556, 0.8337, 0.6654], ["O", 0.4928, 0.0524, 0.7028], ["O", 0.8196, 0.1669, 0.9637], ["Y", 0.7878, 0.2736, 0.8681], ["O", 0.4136, 0.8902, 0.7438], ["O", 0.2018, 0.3091, 0.7681], ["O", 0.0041, 0.9391, 0.7615], ["B", 0.3966, 0.9187, 0.7147], ["O", 0.0709, 0.7278, 0.7689], ["O", 0.2143, 0.8002, 0.8243], ["O", 0.1748, 0.3683, 0.6343], ["O", 0.6702, 0.3517, 0.9655], ["B", 0.9626, 0.4359, 0.8123], ["O", 0.5335, 0.1947, 0.8645], ["O", 0.2832, 0.8279, 0.6982], ["O", 0.1916, 0.2228, 0.6872], ["O", 0.4811, 0.8027, 0.7964], ["O", 0.0029, 0.0142, 0.6373], ["Y", 0.1265, 0.4731, 0.9357], ["O", 0.7281, 0.6549, 0.7037], ["B", 0.4936, 0.3199, 0.6456], ["O", 0.4856, 0.3153, 0.6768], ["O", 0.4901, 0.0021, 0.6363], ["B", 0.9431, 0.546, 0.8976], ["B", 0.7255, 0.7909, 0.9013], ["O", 0.3845, 0.0518, 0.7981], ["Y", 0.4825, 0.1664, 0.7521], ["O", 0.9916, 0.5013, 0.9645], ["B", 0.0762, 0.2877, 0.8771], ["Y", 0.0945, 0.1225, 0.7323], ["Y", 0.941, 0.7405, 0.7344], ["B", 0.6217, 0.6273, 0.7241], ["O", 0.691, 0.1388, 0.8244], ["O", 0.3809, 0.7324, 0.8604], ["O", 0.1909, 0.4108, 0.8636], ["Y", 0.6165, 0.1626, 0.9402], ["O", 0.6587, 0.8722, 0.9035], ["O", 0.1655, 0.3298, 0.964], ["O", 0.8067, 0.2466, 0.6904], ["O", 0.6542, 0.9028, 0.7084], ["O", 0.6567, 0.6987, 0.7514], ["Y", 0.6167, 0.8981, 0.7582], ["B", 0.7408, 0.193, 0.7976], ["Y", 0.4949, 0.7243, 0.9377], ["O", 0.9386, 0.557, 0.707], ["O", 0.5088, 0.3444, 0.7813], ["Y", 0.4245, 0.2533, 0.8239], ["O", 0.4273, 0.3405, 0.8718], ["O", 0.8709, 0.8563, 0.9062], ["Y", 0.6428, 0.0273, 0.667], ["O", 0.1722, 0.8466, 0.6379], ["O", 0.8812, 0.3189, 0.7928], ["O", 0.1109, 0.5032, 0.8085], ["O", 0.3071, 0.6468, 0.9647], ["B", 0.181, 0.5074, 0.6449], ["O", 0.0019, 0.0015, 0.9617], ["Y", 0.0042, 0.248, 0.6698], ["O", 0.6754, 0.8482, 0.6393], ["O", 0.3833, 0.4522, 0.8201], ["O", 0.8402, 0.6697, 0.9632], ["Y", 0.8593, 0.0496, 0.9288]]}, "definitions": "The barrier for holes is the channel's valence edge less the insulator's, and that for electrons is the insulator's conduction edge less the channel's. By our own rule, the glass's valence edge passes over one filled level for every 20 anions, which in oxides usually puts it 0.2 to 0.7 eV under the highest, and with nitrogen can put it further. Its conduction edge passes over up to as many empty levels that are spread over fewer than ten atoms.", "run_times": ["r²SCAN and HSE06 on the channel's crystal (8 atoms): 8 s on 16 vCPUs (Intel Xeon).", "melt, quench and vibrations of the glass with PET-MAD, 6 runs (100 atoms): 1,463 to 1,581 s each on 4 vCPUs (AMD EPYC).", "r²SCAN relaxation of the glass in the DFT code, 6 runs (100 atoms): 143 to 268 s each on 16 vCPUs (AMD EPYC).", "levels of the glass in the DFT code, once with HSE06 and twice with dielectric-dependent PBE0, 6 runs (100 atoms): 179 to 656 s each on 16 vCPUs (AMD EPYC, Intel Xeon).", "melt and quench of the insulator on the channel with PET-MAD, 10 runs (280 atoms): 1,084 to 1,749 s each on 16 vCPUs (AMD EPYC, Intel Xeon).", "r²SCAN relaxation of the stack in the DFT code, 10 runs (376 atoms): 214 to 684 s each on 16 vCPUs (AMD EPYC, Intel Xeon)."]}